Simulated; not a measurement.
{"formula": "Sn3AsSe2", "space_group": "I4/mmm", "property": "Bader charges", "method": {"name": "r²SCAN+rVV10, with Bader's analysis of the density", "program": "our DFT code", "known_error": "In our tests on over 100 crystals, our DFT code's and VASP's mean charges of an element differed by 0.01 e in the median, and by about 0.3 e at most, in perchlorates, where our DFT code's match a calculation with all the electrons."}, "notes": ["Sites are numbered by element in the order of the structure's list, and are given only where an element's atoms differ by 0.05 e or more.", "A Bader charge is not an oxidation state: in a salt it's usually smaller, and in an alloy it also counts how the atoms share the space.", "Our own script averages the atoms' charges, and gives any maximum of the density on a bond between two like atoms of a non-metal or metalloid to those atoms.", "Electrons between the atoms, as in an electride, count as an atom's unless the density has a maximum there.", "The values leave out spin–orbit coupling."], "structure": {"cell": {"a": 4.14, "c": 17.946}, "sites": [["Sn", "2a", 0, 0, 0], ["Sn", "4e", 0, 0, 0.3392], ["As", "2b", 0, 0, 0.5], ["Se", "4e", 0, 0, 0.1646]], "relaxed_in": "r²SCAN+rVV10", "starting_structure": "a calculated one from the Alexandria database"}, "values": {"mean_charges_e": {"Sn": 0.85, "As": -0.78, "Se": -0.89}, "charges_of_unlike_sites_e": {"Sn1": 0.78, "Sn2": 0.89}, "mean_basin_volumes_Å3": {"Sn": 22.9, "As": 27.2, "Se": 28.9}}, "ground_state": {"method": "r²SCAN+rVV10", "program": "our DFT code", "energy_above_hull_meV_per_atom": 52, "magnetic_order": "none"}, "run_times": {"this_property": ["Our DFT code, r²SCAN+rVV10 single point with Bader charges (6 atoms, 576 k-points): 18 s on 4 vCPUs (AMD EPYC)."]}}